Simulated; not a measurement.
{"formula": "InGaHfF6", "space_group": "C2", "property": "surface energy and band edges", "of": {"face": "(0 4 1)", "terminations": ["half a plane of F, with In (out of InF) at 1.11 Å and F at 1.27 Å beneath it as cut", "F (out of InF), with Ga at 0.32 Å, half a plane of F at 1.21 Å and F at 1.32 Å beneath it as cut"]}, "method": {"name": "r²SCAN on a slab", "program": "dft"}, "notes": ["The cut isn't flat, but goes round some atoms.", "The cut breaks 5.7 In–F (2.63 to 2.70 Å) bonds per nm², for the two new faces together.", "The slab's two sides differ, so its energy and stress are their means, and any pair of numbers is in the order of the terminations.", "The slab is bare and stoichiometric. A learned potential (PET-OMat) chose its cut.", "The values leave out spin–orbit coupling.", "The remaining notes are on the crystal's structure and ground state.", "The gap of a halide in r²SCAN is typically 25 to 35% too narrow, by our tests."], "caution": "Some of these results are doubtful; see the notes after them.", "structure": {"cell": {"a": 6.009, "b": 11.808, "c": 5.027, "beta": 87.19}, "sites": [["In", "2a", 0, 0, 0], ["Ga", "2b", 0, 0.348, 0.5], ["Hf", "2b", 0, 0.6941, 0.5], ["F", "4c", 0.1229, 0.5785, 0.2514], ["F", "4c", 0.1261, 0.8201, 0.2625], ["F", "4c", 0.2034, 0.2063, 0.3262]], "relaxed_in": "r²SCAN", "starting_structure": "a calculated one from the Alexandria database", "slab": {"atoms": 63, "thickness_A": 17.8, "surface_cell": {"a": 6.01, "b": 11.92, "gamma": 77.8}}}, "values": {"mean_surface_energy_J_per_m2": null, "ionisation_energy_eV": null, "electron_affinity_eV": null}, "ground_state": {"method": "r²SCAN", "program": "dft", "energy_above_hull_meV_per_atom": 167, "magnetic_order": "none"}, "notes_on_the_results": {"notes": ["As cut, the slab has an electric field inside, from a polar cut or from charge that passes between its sides, and it wasn't relaxed. Another termination of this face needn't have one. Such a field tilts a slab's levels, and makes its energy depend on its thickness. So its figures are unreliable, and none is given as a value.", "The remaining notes are on the crystal's structure and ground state.", "The crystal's relaxation moved far from the starting structure."], "on_the_method": {"known_error": "None applies, since it gives no value."}}, "run_times": {"this_property": ["The learned potential PET-OMat, first guess at the structure, which DFT may not use (9 atoms): 10 s on 4 vCPUs (AMD EPYC).", "The learned potential PET-OMat, screening and relaxations of candidate slabs, 6 runs (at most 128 atoms): from 83 s (1 face) to 8.0 min (14 faces) on 16 vCPUs, summing to 21 min.", "r²SCAN single point, 16 runs: from 16 s (45 atoms, 9 k-points, cell with vacuum) to 13 min (90 atoms, 35 k-points, cell with vacuum) on 16 vCPUs, summing to 27 min.", "r²SCAN single point, 7 runs: from 14 s (9 atoms, 64 k-points) to 43 s (18 atoms, 42 k-points) on 4 vCPUs, summing to 2.5 min.", "r²SCAN relaxation in a fixed cell, 4 runs (cell with vacuum): from 31 s (45 atoms, 4 k-points, 10 steps) to 2.8 min (63 atoms, 4 k-points, 37 steps) on 16 vCPUs, summing to 5.5 min.", "r²SCAN single point with band energies (63 atoms, 9 k-points, bands at 20 k-points, cell with vacuum): 3.1 min on 16 vCPUs (Intel Xeon).", "r²SCAN single point with band energies, 2 runs (9 atoms, bands at 1 k-point): 8 s (36 k-points) and 9 s (45 k-points) on 4 vCPUs (AMD EPYC).", "HSE06 single point with band energies (9 atoms, 36 k-points, bands at 3 k-points): 12 s on 16 vCPUs (AMD EPYC).", "Together these used 15 vCPU-hours.", "These runs were for 9 cuts of its faces together."]}}